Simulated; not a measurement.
{"formula": "Y2OI3", "space_group": "C2/m", "property": "Bader charges", "method": {"name": "r²SCAN+rVV10, with Bader's analysis of the density", "program": "our DFT code", "known_error": "In our tests on over 100 crystals, our DFT code's and VASP's mean charges of an element differed by 0.01 e in the median, and by about 0.3 e at most, in perchlorates, where our DFT code's match a calculation with all the electrons."}, "notes": ["Sites are numbered by element in the order of the structure's list, and are given only where an element's atoms differ by 0.05 e or more.", "A Bader charge is not an oxidation state: in a salt it's usually smaller, and in an alloy it also counts how the atoms share the space.", "Our own script averages the atoms' charges, and gives any maximum of the density on a bond between two like atoms of a non-metal or metalloid to those atoms.", "The values leave out spin–orbit coupling."], "caution": "The crystal's structure or ground state is in some doubt; see the notes after the results.", "structure": {"cell": {"a": 18.897, "b": 4.033, "c": 10.915, "beta": 110.52}, "sites": [["Y", "4i", 0.0768, 0, 0.4668], ["Y", "4i", 0.4229, 0, 0.2556], ["O", "4i", 0.0466, 0, 0.6462], ["I", "4i", 0.1447, 0, 0.9682], ["I", "4i", 0.295, 0, 0.3677], ["I", "4i", 0.4175, 0, 0.7532]], "relaxed_in": "r²SCAN+rVV10", "starting_structure": "a calculated one from the Alexandria database"}, "values": {"mean_charges_e": {"Y": 1.88, "O": -1.49, "I": -0.7}, "charges_of_unlike_sites_e": {"Y1": 1.81, "Y2": 1.96}, "mean_basin_volumes_Å3": {"Y": 16.0, "O": 14.0, "I": 48.7}, "electrons_outside_the_atoms_per_formula_unit": 0.17}, "ground_state": {"method": "r²SCAN+rVV10", "program": "our DFT code", "energy_above_hull_meV_per_atom": 42, "magnetic_order": "none"}, "notes_on_the_results": {"notes": ["The density has maxima away from the nuclei, whose 0.17 electrons per formula unit belong to no atom.", "The remaining notes are on the crystal's structure and ground state.", "At its size, the gap in r²SCAN+rVV10 is typically 20 to 40% too narrow, by our tests, and can be under half the real one."]}, "run_times": {"this_property": ["Our DFT code, r²SCAN+rVV10 single point with Bader charges (12 atoms, 108 k-points): 20 s on 16 vCPUs (Intel Xeon)."]}}